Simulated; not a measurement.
{"formula": "BaSrZrSnO6", "space_group": "F-43m", "property": "band gap", "method": {"name": "HSE06, without phonons or spin–orbit coupling, but for the values that name the coupling", "program": "dft"}, "notes": ["The change that spin–orbit coupling makes to the gap is from HSE06 made self-consistent with it."], "values": {"band_gap_eV": 6.02, "gap_type": "direct", "valence_top_at": "Γ", "conduction_bottom_at": "Γ", "least_direct_gap_eV": 6.02, "band_gap_with_spin_orbit_eV": 6.01, "least_direct_gap_with_spin_orbit_eV": 6.01}, "structure": {"cell": {"a": 8.27}, "sites": [["Ba", "4a", 0, 0, 0], ["Sr", "4b", 0.5, 0.5, 0.5], ["Zr", "4c", 0.25, 0.25, 0.25], ["Sn", "4d", 0.75, 0.75, 0.75], ["O", "24g", 0.5016, 0.25, 0.25]], "relaxed_in": "r²SCAN", "starting_structure": "a calculated one from the Materials Project"}, "ground_state": {"method": "r²SCAN", "program": "dft", "energy_above_hull_meV_per_atom": 20, "band_gap_eV": 5.04, "band_gap_with_spin_orbit_eV": 5.04, "magnetic_order": "none"}, "notes_on_the_results": {"on_the_method": {"known_error": "In our tests on 19 crystals other than halides to which it gave over 6 eV, HSE06 missed the measured gap, mostly an edge of absorption, by 0.65 eV on average, and was usually too narrow."}}, "run_times": {"this_property": ["HSE06 single point (10 atoms, 4×4×4 k-mesh): 9 s on 16 vCPUs (AMD EPYC).", "HSE06 single point with band energies (10 atoms, 3×3×3 k-mesh, bands at 1 k-point): 9 s on 16 vCPUs (AMD EPYC).", "HSE06+SOC single point with band energies (10 atoms, 3×3×3 k-mesh, bands at 1 k-point): 46 s on 16 vCPUs (AMD EPYC).", "Together these used 17 vCPU-minutes."]}}